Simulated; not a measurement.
{"formula": "YAg2CuF8", "space_group": "P-1", "property": "relaxed structure and formation energy", "method": {"name": "r²SCAN+U (U = 3 eV on Cu)", "program": "dft", "known_error": "On oxides, oxysalts and halides of mono- and divalent Cu in our tests, each left out of the fit of its elements' energies, it missed measured formation enthalpies by 0.02 eV per atom on average. Its competing phases and elements may have used one too. Put on one zero, their energies agreed within 0.13 meV per atom in nine of ten, but about one magnetic run in fifty ended in another state."}, "notes": ["A learned potential took the relaxation's first steps, and DFT finished it. No distortion of lower symmetry was looked for, except any that an order of spins or orbitals brings, so the crystal may be unstable against one.", "The hull is built from a list of measured and predicted phases of these elements, in the same method. Most of those were relaxed by a learned potential and then loosely by DFT, which in a few left the potential's cell as it was.", "The energies of the metals with a U, and of O₂, F₂ and Cl₂, each have a shift that is fitted to measured formation enthalpies.", "The states at the Fermi level are averaged over about 0.1 eV.", "A label such as F1 counts that element's sites, in the structure's order.", "The formation energy is relative to fcc Ag, hcp Y (ferromagnetic in r²SCAN, unlike the real metal; the moments lower that metal by about 40 meV per Y atom), Cu's fitted energy and F₂'s fitted energy.", "Our list of phases has no other structure of this formula, so none was compared.", "r²SCAN+U can choose the wrong magnetic order, or give one to a crystal that really has none."], "caution": "Some of these results are doubtful; see the notes after them.", "structure": {"cell": {"a": 3.885, "b": 5.322, "c": 7.866, "alpha": 88.05, "beta": 89.47, "gamma": 87.21}, "sites": [["Ag", "2i", 0.4733, 0.479, 0.269], ["Y", "1a", 0, 0, 0], ["Cu", "1b", 0, 0, 0.5], ["F", "2i", 0.0219, 0.1314, 0.2762], ["F", "2i", 0.0219, 0.3364, 0.8279], ["F", "2i", 0.3861, 0.759, 0.4714], ["F", "2i", 0.4997, 0.7849, 0.9458]], "relaxed_in": "r²SCAN+U (U = 3 eV on Cu)", "before_relaxation": {"source": "a calculated one from the Alexandria database", "space_group": "P-1", "cell": {"a": 3.96, "b": 5.461, "c": 7.966, "alpha": 87.62, "beta": 89.38, "gamma": 87.03}, "sites": [["Ag", "2i", 0.4803, 0.4805, 0.267], ["Y", "1a", 0, 0, 0], ["Cu", "1b", 0, 0, 0.5], ["F", "2i", 0.0201, 0.1319, 0.2788], ["F", "2i", 0.0225, 0.3341, 0.8309], ["F", "2i", 0.3614, 0.7607, 0.4636], ["F", "2i", 0.4986, 0.793, 0.9421]]}}, "values": {"formation_energy_eV_per_atom": -2.445, "energy_above_hull_meV_per_atom": 61, "band_gap_eV": 0.0, "states_at_fermi_level_per_eV_per_atom": 0.32, "unenhanced_sommerfeld_coefficient_mJ_per_K2_per_mol_of_atoms": 0.76, "density_g_per_cm3": 5.32, "volume_Å3_per_atom": 13.53, "magnetic_order": "ferrimagnetic", "kind_of_order_is_decided_in_this_method": true, "net_moment_μB_per_formula_unit": 0.0, "dimensions_of_bonding": 3, "is_polar": false, "nearest_neighbours_Å": {"Cu–F": 1.87, "Y–F": 2.21, "Ag–F": 2.23}, "neighbours": {"Ag": "7 F at 2.23 to 2.75 Å [1 more F at 2.98 Å]", "Y": "8 F at 2.21 to 2.35 Å [YF₈ cube]", "Cu": "6 F (2 at 1.87, 2 at 1.94 and 2 at 2.78 Å) [CuF₄ square, angles 86 to 94°; 2 more F at 3.19 Å]", "F1": "1 Cu at 1.87 Å, 1 Y at 2.31 Å and 2 Ag at 2.61 and 2.75 Å", "F2": "1 Y at 2.21 Å and 2 Ag at 2.25 and 2.35 Å", "F3": "2 Cu at 1.94 and 2.78 Å and 2 Ag at 2.23 and 2.42 Å", "F4": "1 Ag at 2.23 Å and 2 Y at 2.25 and 2.35 Å"}, "shortest_distances_of_other_pairs_Å": {"Ag–Cu": 3.64, "Ag–Ag": 3.66, "Ag–Y": 3.84, "Y–Y": 3.89, "Cu–Cu": 3.89, "Y–Cu": 3.93}, "lowest_mixture_of_other_formulas": [{"formula": "AgCuF3", "space_group": "P-1", "share_of_atoms": 0.417, "formation_energy_eV_per_atom": -1.607, "structure_is_from": "the Materials Project"}, {"formula": "YF3", "space_group": "Pnma", "share_of_atoms": 0.333, "formation_energy_eV_per_atom": -4.502, "structure_is_from": "the Materials Project"}, {"formula": "AgF2", "space_group": "Pbca", "share_of_atoms": 0.25, "formation_energy_eV_per_atom": -1.342, "structure_is_from": "the Materials Project"}], "energy_above_that_mixture_meV_per_atom": 61}, "notes_on_the_results": {"notes": ["Through its 7 F, Ag shares edges with 3 Ag, 2 Y and 2 Cu, and corners with 2 Y and 2 Cu. Through its 8 F, Y shares edges with 4 Ag and 2 Y, and corners with 4 Ag and 2 Cu. Through its 6 F, Cu shares edges with 4 Ag and 2 Cu, and corners with 4 Ag and 2 Y.", "Occupations of the d shells' natural orbitals, out of 1 for each spin, with U = 3 eV on Cu: Cu, majority 1.00 × 2, 0.99 × 2, 0.98 and minority 1.00 × 2, 0.99, 0.98, 0.24.", "The electrons with a U may settle in several states, and this is the lowest that a search found in this cell.", "Its Fermi level lies about 0.2 eV below a gap of about 1.5 eV, with 1 hole between them for every 12 atoms.", "The crystal comes out as a metal with its U, which suits insulators: a U favours moments, and an order of charges or orbitals that would open a gap can be missed."]}, "run_times": {"relaxation_and_ground_state": ["The learned potential PET-MAD, first guess at the structure, which DFT may not use (12 atoms): 11 s on 4 vCPUs (Intel Xeon).", "r²SCAN+U single point, 5 runs (12 atoms): from 14 s (32 k-points, spin-polarised, light settings) to 35 s (60 k-points, spin-polarised) on 4 vCPUs (AMD EPYC), summing to 1.9 min.", "r²SCAN+U single point, 30 runs (spin-polarised): from 10 s (12 atoms, 120 k-points, light settings) to 96 s (24 atoms, 300 k-points) on 16 vCPUs (AMD EPYC), summing to 12 min.", "r²SCAN+U search for the lowest filling of the orbitals, 2 runs (12 atoms, 18 k-points, spin-polarised, light settings): 14 to 45 s each on 4 vCPUs (AMD EPYC).", "r²SCAN+U relaxation, 2 runs (spin-polarised): 48 s (12 atoms, 240 k-points, 8 steps) and 2.8 min (24 atoms, 300 k-points, 5 steps) on 16 vCPUs (AMD EPYC).", "r²SCAN+U single point with band energies, 2 runs (12 atoms, 600 k-points, spin-polarised): 51 s (bands at 22 k-points) and 68 s (bands at 682 k-points) on 16 vCPUs (AMD EPYC).", "Together these used 4.9 vCPU-hours."]}}